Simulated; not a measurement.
{"material": "P2₁/m Ir₄Si₅(100) on I4₁md NbAs(101)", "family": "joints between two conductors", "design": {"substrate": "NbAs", "film": "Ir4Si5", "fit": 1}, "method": "One abrupt interface between two stoichiometric slabs in vacuum, at 0 K, with the film strained to the substrate. Indices are on the axes of each space group's standard setting. Each crystal was relaxed beforehand in r²SCAN+rVV10 in VASP. The learned potential PET-MAD ranked its faces and endings, and with D3 chose the arrangement, and but for magnetic metals and some other magnets set the film's thinning and inner displacements and each slab's far face, which DFT holds as they are. r²SCAN+rVV10 in our DFT code (PAW, 480 eV, dipole correction) relaxed up to 6 Å on each side of the interface, and the same atoms of each slab alone, for up to three pairs of endings. The values are those of the pair with the highest work of separation less the cost of its two cuts, which is the potential's less what the bare slabs gain in DFT.", "check_against_measurements": {"summary": "The works were compared with published values for 30 pairs. The 6 pairs of solid elements, whose values rest on estimated surface energies, were 0.27 J/m² off (root mean square), but the 24 of a metal on a carbide, nitride or boride, mostly measured as liquid drops and then raised by 28% (the median by which the solid metals' calculated surface energies exceed their liquids' measured surface tensions), were 1.3 J/m² too high on average, and their differences hardly beat predicting none (1.15 against 1.26 J/m²). The work functions of 41 faces, nearly all of elements, were 0.31 eV off, and 0.11 eV too low on average. Works between other compounds, and the distance, are unchecked. About a fifth of the library was added after this comparison: most of its magnets, ordered alloys and semimetals, every crystal of over 24 atoms, and those with Pr, Nd or a noble gas.", "properties": {"work of separation": {"bar": "missed, with an error in a change of 1.18 J/m², against a bar of 0.45 and 1.44 for predicting no change", "least_change_taken_as_resolved": "1.45 J/m²"}, "contact potential": {"bar": "missed, with an error in a change of 0.41 eV, against a bar of 0.30 and 0.82 for predicting no change", "least_change_taken_as_resolved": "0.45 eV"}}}, "warnings": ["Nothing tests how far the two crystals would react in time, or whether this interface could be grown. Other faces, endings or oxygen contents can give very different values."], "substrate": {"formula": "NbAs", "space_group": "I4_1md", "lattice_lengths_A": [3.454, 3.454, 11.718], "face": "(101)", "cells_in_the_ending": 1, "outer_planes_before_relaxing": "As, Nb at 0.6 Å, Nb at 1.4 Å, As at 2.5 Å", "on_the_relaxed_bare_face": "each element's outermost atom lies at a depth of 0.0 Å for As and 0.6 Å for Nb", "bare_work_function_eV": 4.46}, "film": {"formula": "Ir4Si5", "space_group": "P2_1/m", "lattice_lengths_A": [5.893, 3.611, 12.346], "face": "(100)", "cells_in_the_ending": 1, "outer_planes_before_relaxing": "Si, IrSi at 0.8 Å, Ir at 1.4 Å, Ir₂ at 1.9 Å", "on_the_relaxed_bare_face": "each element's outermost atom lies at a depth of 0.0 Å for Si and 0.5 Å for Ir", "note": "The lattice lengths are the unstrained crystal's, and the bare levels the strained film's.", "bare_work_function_eV": 4.82}, "fit": "1 cell of Ir₄Si₅(100) on 2 of NbAs(101), with [010] along [010], in 42.2 Å² and 68 atoms; the film is strained by −1.1% and −4.4% in the plane and +2.9% along its normal", "values": {"work_of_separation_J_per_m2": 3.58, "shortest_distance_across_A": 2.45, "contact_potential_eV": 0.36}, "standard_errors": {}, "definitions": {"work_of_separation_J_per_m2": "The energy to part the interface into two relaxed slabs, with the film still strained.", "shortest_distance_across_A": "The shortest distance between an atom of the substrate and one of the film.", "contact_potential_eV": "The film's work function less the substrate's, on the bare faces that join."}, "search": ["the learned potential PET-MAD, with D3's dispersion, relaxed 32 placings of 2 pairs of endings, and has a work of separation of 3.67 J/m² for this one", "NbAs ends, before relaxing and in one cell of its face, in As, Nb at 0.6 Å, Nb at 1.4 Å, As at 2.5 Å", "Ir₄Si₅ ends, before relaxing and in one cell of its face, in Si, IrSi at 0.8 Å, Ir at 1.4 Å, Ir₂ at 1.9 Å"], "other_endings": [], "bonding": "shortest distance across 2.45 Å (Si–Nb, the film's atom first); contacts within 1.17 times their covalent radii and 0.7 Å of both atoms' shortest: Si–Nb 14.2 per nm² at 2.45–2.88 Å, Ir–As 7.1 per nm² at 2.47–2.57 Å, Si–As 2.4 per nm² at 2.62 Å, Ir–Nb 7.1 per nm² at 2.94–3.11 Å", "structure": {"cell_A": [[3.454, 0.0, 0.0], [0.0, 12.217, 0.0], [0.0, 0.0, 38.4]], "symbols": "As Nb Nb As As Nb Nb As As Nb Nb As As Nb Nb As As Nb Nb As As Nb Nb As As Nb Nb As As Nb Nb As Si Ir Si Ir Ir Ir Si Si Si Si Si Si Ir Ir Ir Si Ir Si Si Ir Si Ir Ir Ir Si Si Si Si Si Si Ir Ir Ir Si Ir Si", "substrate_atoms": 32, "positions_from_the_learned_potential_A": [[1.7, 4.73, 6.77], [1.73, 2.58, 8.04], [3.45, 5.2, 8.73], [0.0, 1.04, 9.26], [1.72, 3.85, 10.19], [1.73, 1.45, 11.24], [-0.0, 4.26, 12.08], [0.0, 0.04, 12.64], [1.73, 2.85, 13.47], [1.73, 0.44, 14.57], [0.0, 3.27, 15.38], [1.73, 5.18, 15.84], [1.72, 1.8, 16.75], [3.45, 5.62, 17.76], [3.45, 2.15, 18.68], [1.73, 4.01, 18.76], [3.43, 10.84, 6.77], [0.0, 8.69, 8.04], [1.72, 11.31, 8.73], [1.73, 7.14, 9.26], [3.45, 9.96, 10.19], [3.45, 7.56, 11.24], [1.73, 10.37, 12.08], [1.73, 6.15, 12.64], [-0.0, 8.96, 13.47], [3.45, 6.6, 14.54], [1.73, 9.42, 15.4], [0.0, 11.28, 16.04], [0.0, 8.0, 16.76], [1.73, 11.73, 18.04], [1.73, 8.47, 18.64], [0.0, 10.24, 19.41], [3.45, 11.5, 31.63], [1.72, 0.9, 31.1], [3.45, 4.81, 31.03], [1.73, 10.29, 30.24], [1.72, 6.35, 30.01], [1.73, 3.56, 30.1], [3.45, 1.85, 29.73], [1.73, 0.01, 29.0], [1.73, 8.44, 28.81], [0.0, 10.35, 28.59], [3.45, 6.68, 28.56], [1.73, 4.81, 28.04], [3.45, 3.1, 27.65], [0.0, 0.32, 27.54], [3.45, 8.5, 27.02], [1.73, 1.99, 26.44], [0.0, 5.66, 26.48], [3.45, 10.66, 26.01], [1.73, 7.17, 25.65], [1.73, 12.15, 25.16], [0.0, 3.62, 25.25], [1.72, 9.34, 24.54], [1.73, 5.29, 24.14], [1.73, 2.5, 24.04], [0.0, 0.79, 23.63], [1.73, 11.18, 23.03], [1.73, 7.47, 23.03], [3.45, 9.4, 22.77], [0.0, 5.62, 22.69], [1.73, 3.78, 22.06], [3.45, 2.09, 21.6], [3.45, 11.55, 21.56], [3.45, 7.52, 21.36], [1.72, 0.94, 20.39], [0.0, 4.67, 20.55], [1.73, 6.35, 19.91]], "relaxed_positions_A": [[1.7, 4.73, 6.77], [1.73, 2.58, 8.04], [3.45, 5.2, 8.73], [0.0, 1.04, 9.26], [1.72, 3.85, 10.19], [1.73, 1.45, 11.24], [0.0, 4.26, 12.08], [0.0, 0.04, 12.64], [1.73, 2.85, 13.47], [1.73, 0.44, 14.58], [-0.0, 3.26, 15.4], [1.73, 5.18, 15.85], [1.73, 1.77, 16.79], [3.45, 5.64, 17.8], [3.45, 2.21, 18.71], [1.73, 4.05, 18.79], [3.43, 10.84, 6.77], [0.0, 8.69, 8.04], [1.72, 11.31, 8.73], [1.73, 7.14, 9.26], [3.45, 9.96, 10.19], [3.45, 7.56, 11.24], [1.73, 10.37, 12.08], [1.73, 6.15, 12.64], [0.0, 8.96, 13.47], [3.45, 6.6, 14.53], [1.73, 9.44, 15.4], [0.0, 11.29, 16.11], [-0.0, 8.01, 16.75], [1.73, 11.7, 18.2], [1.73, 8.41, 18.62], [-0.0, 10.11, 19.49], [3.45, 11.59, 31.66], [1.72, 0.99, 31.12], [3.45, 4.91, 31.05], [1.73, 10.38, 30.26], [1.72, 6.45, 30.04], [1.73, 3.65, 30.12], [3.45, 1.94, 29.75], [1.73, 0.1, 29.02], [1.73, 8.54, 28.84], [0.0, 10.44, 28.62], [3.45, 6.77, 28.59], [1.73, 4.9, 28.06], [3.45, 3.19, 27.68], [0.0, 0.41, 27.57], [3.45, 8.59, 27.05], [1.73, 2.08, 26.46], [0.0, 5.75, 26.5], [3.45, 10.76, 26.04], [1.73, 7.28, 25.67], [1.73, 12.25, 25.13], [0.0, 3.7, 25.27], [1.73, 9.44, 24.56], [1.73, 5.39, 24.15], [1.73, 2.6, 24.08], [-0.0, 0.88, 23.66], [1.73, 11.27, 22.97], [1.73, 7.56, 23.05], [3.45, 9.49, 22.8], [-0.0, 5.71, 22.7], [1.73, 3.85, 22.08], [3.45, 2.12, 21.65], [3.45, 11.59, 21.46], [3.45, 7.62, 21.4], [1.73, 1.06, 20.41], [-0.0, 4.69, 20.59], [1.73, 6.38, 19.99]], "largest_force_eV_per_A": 0.052}, "run_times": ["structure search with the learned potential PET-MAD and D3 (68 atoms): 219 s on 16 vCPUs (AMD EPYC).", "r²SCAN+rVV10 relaxation of a slab in our DFT code, 3 runs (32 to 68 atoms): 58 to 717 s each on 16 vCPUs (Intel Xeon).", "r²SCAN+rVV10 single point of a slab in our DFT code, 3 runs (32 to 68 atoms): 38 to 126 s each on 16 vCPUs (Intel Xeon)."]}